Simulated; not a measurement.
{"formula": "Y2Pd3Au3", "space_group": "R32", "property": "Bader charges", "method": {"name": "r²SCAN, with Bader's analysis of the density", "program": "our DFT code", "known_error": "In our tests on over 100 crystals, our DFT code's and VASP's mean charges of an element differed by 0.01 e in the median, and by about 0.3 e at most, in perchlorates, where our DFT code's match a calculation with all the electrons."}, "notes": ["A Bader charge is not an oxidation state: in a salt it's usually smaller, and in an alloy it also counts how the atoms share the space.", "Our own script averages the atoms' charges, and gives any maximum of the density on a bond between two like atoms of a non-metal or metalloid to those atoms.", "Electrons between the atoms, as in an electride, count as an atom's unless the density has a maximum there.", "The values leave out spin–orbit coupling."], "values": {"mean_charges_e": {"Y": 1.81, "Pd": -0.51, "Au": -0.69}, "mean_basin_volumes_Å3": {"Y": 13.7, "Pd": 19.6, "Au": 22.1}}, "structure": {"cell": {"a": 7.368, "c": 9.726}, "sites": [["Y", "6c", 0, 0, 0.246], ["Pd", "9d", 0.2369, 0, 0], ["Au", "9e", 0.7599, 0, 0.5]], "relaxed_in": "r²SCAN", "starting_structure": "a calculated one from the Alexandria database"}, "ground_state": {"method": "r²SCAN", "program": "our DFT code", "energy_above_hull_meV_per_atom": 89, "magnetic_order": "none"}, "run_times": {"this_property": ["Our DFT code, r²SCAN single point with Bader charges (8 atoms, 9×9×9 k-mesh): 58 s on 4 vCPUs (Intel Xeon)."]}}